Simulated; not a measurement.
{"formula": "KNa3U2Se6", "space_group": "C2/m", "property": "magnetic ordering temperature, exchange couplings and magnons", "method": {"name": "r²SCAN+rVV10 fit to collinear orders' energies, with a classical Monte Carlo", "program": "The DFT code and UppASD 6.0.2", "known_error": "Our tests had too few crystals with such spins to give its error."}, "notes": ["The couplings are from the energies of collinear orders, with the relaxed crystal held. 19 runs were made, in cells of up to 24 atoms. The k-meshes have 36 to 80 points.", "The Curie–Weiss temperature is much rougher than an ordering temperature, and can have the wrong sign where couplings compete.", "With the same couplings, quantum spins S would have mean-field and Curie–Weiss temperatures (S + 1)/S times as large as these classical ones.", "The remaining notes are on the crystal's structure and ground state.", "A partly filled 5f shell has several states in r²SCAN, and a calculation can end in one that is up to 0.1 eV per atom above the lowest, with another gap and another ranking of the magnetic orders.", "The ground state's moments on uranium are the spins alone, without the orbital moments that spin–orbit coupling brings. The real moments on uranium, and their order, may be quite different, or they may vanish.", "r²SCAN puts the filled 5f levels of uranium too high and the empty ones too low, so the real gap may be much wider than r²SCAN's.", "With spin–orbit coupling a gap in r²SCAN+rVV10 is usually too narrow, so it needn't be nearer the real one than the gap without.", "r²SCAN+rVV10 can choose the wrong magnetic order, or give one to a crystal that really has none."], "caution": "Some of these results are doubtful; see the notes after them.", "structure": {"cell": {"a": 18.143, "b": 4.253, "c": 8.599, "beta": 101.31}, "sites": [["K", "2a", 0, 0, 0], ["Na", "2c", 0, 0, 0.5], ["Na", "4i", 0.3432, 0, 0.1649], ["U", "4i", 0.3352, 0, 0.6703], ["Se", "4i", 0.1731, 0, 0.5703], ["Se", "4i", 0.1772, 0, 0.1145], ["Se", "4i", 0.4863, 0, 0.7243]], "relaxed_in": "r²SCAN+rVV10", "starting_structure": "a calculated one from the Alexandria database"}, "values": {"neel_temperature_K": null}, "ground_state": {"method": "r²SCAN+rVV10", "program": "dft", "energy_above_hull_meV_per_atom": 50, "magnetic_order": "antiferromagnetic"}, "notes_on_the_results": {"notes": ["Those differ slightly, which adds to the error of any difference between the runs, and can by itself fail a check.", "Because of the f moments of U, none of the figures below is given as a value.", "They are fitted to E = −Σ J e·e over pairs of unit vectors, so a positive J favours parallel spins. There are 7 couplings, out to 8.5 Å, which take in those of longer bonds. Of the couplings, 5 are too small to tell from none, and taken as none. The fit has no separate term for 2 bonds within that reach, the shortest at 7.44 Å, so their couplings are either missing or taken in by others. The model lacks a coupling between spins two steps apart along a row of neighbours, at 8.5 Å, which no order in a merely doubled cell can show. The fit misses the energies by 0.56 meV per spin, where those energies span 19 meV per spin. So large a misfit could hide weak couplings that matter, so the results are rough. The spins are U 2.0 μB, by the orders' net moments. Spin–orbit coupling is left out, and the functional describes the f moments of U badly, so what follows may be far from the truth.", "The chief couplings in meV, each with the first atom's number of such neighbours and how their spins lie: U–U +7.83 (2 at 4.25 Å, parallel), −2.80 (2 at 4.37 Å, opposed).", "All of one atom's couplings add up to: U +21.3 meV. In such a sum each counts as positive where it favours this order. In the model, parallel spins lie 5.6 meV per spin above this order, with the structure held.", "In the model this order is stable against every small turn, so no spiral, canting or other order lies lower. But the coupling that the model lacks, two steps along a row, can turn such an order into a spiral, and usually lowers the ordering temperature. So a spiral isn't ruled out for the crystal.", "In a classical Monte Carlo (UppASD) it orders at 3.3 K, against 82 K in mean field. Its couplings of over a twentieth of the strongest join the spins only into chains. The Monte Carlo's figure then rests on what little holds the order together, and on the shape of the sample that was simulated, so it isn't given as a value. Whether and where the real crystal orders would also depend on quantum fluctuations and on the anisotropy, which is left out. The Curie–Weiss temperature is +39 K for these classical spins.", "Magnons, by UppASD's linear spin-wave theory without anisotropy: their band is 37 meV wide, and long waves travel at 6.3 km/s in the fastest direction. The long waves' speed in the slowest direction couldn't be settled."]}, "run_times": {"this_property": ["r²SCAN+rVV10 single point, 11 runs (spin-polarised): from 31 s to 3.6 min (both of those: 24 atoms, 36 k-points) on 16 vCPUs (Intel Xeon), summing to 14 min.", "r²SCAN+rVV10 single point, 8 runs (spin-polarised): from 52 s (12 atoms, 80 k-points) to 10 min (24 atoms, 36 k-points) on 16 vCPUs (Intel Xeon), summing to 25 min.", "UppASD, classical Heisenberg Monte Carlo temperature scan with the model's ground state and spin waves (2 spins and 4 couplings per cell, supercells of some thousands of spins): 28 s on 16 vCPUs (AMD EPYC).", "Together these used 11 vCPU-hours."]}}